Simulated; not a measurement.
{"formula": "Y5Co2Al2", "space_group": "Pbam", "property": "electric field gradients and quadrupole couplings", "method": {"name": "r²SCAN", "program": "dft", "known_error": "In our tests on 74 crystals, none a known magnet or with a U, 83 quadrupole couplings lay typically 10% from the measured ones, but small ones can be far off, and in four salts with nearly degenerate d orbitals Fe's Mössbauer splittings were mostly 1.6 to 3 times too large."}, "notes": ["The gradients are for atoms at rest. Vzz is the tensor's principal value of largest size. A coupling is the size of eQVzz/h, for the isotope's tabulated quadrupole moment Q (Stone, IAEA, INDC(NDS)-0833, 2021). A site's number counts its element's sites in the structure's order.", "The remaining notes are on the crystal's structure and ground state.", "r²SCAN puts the magnetic metals Cr, Fe and Co too low in energy beside many of their compounds, so one that has been made can seem unstable, most of all where that element is among its competing phases.", "r²SCAN can give a metal moments that are too large, or that the real one lacks, and can choose the wrong order."], "caution": "Some of these results are doubtful; see the notes after them.", "structure": {"cell": {"a": 7.058, "b": 13.942, "c": 4.207}, "sites": [["Y", "2a", 0, 0, 0], ["Y", "4g", 0.063, 0.2457, 0], ["Y", "4h", 0.153, 0.5884, 0.5], ["Co", "4g", 0.119, 0.4438, 0], ["Al", "4h", 0.2051, 0.8662, 0.5]], "relaxed_in": "r²SCAN", "starting_structure": "a guess, made by putting other elements into another crystal's structure, and relaxing or resizing it with learned potentials"}, "values": {"sites": {"Y1": {"Vzz_1e21_V_per_m2": 9.71, "asymmetry": 0.9}, "Y2": {"Vzz_1e21_V_per_m2": 7.15, "asymmetry": 0.33}, "Y3": {"Vzz_1e21_V_per_m2": -4.53, "asymmetry": 0.29}, "Co": {"Vzz_1e21_V_per_m2": -2.35, "asymmetry": 0.87, "isotope": "59Co", "quadrupole_coupling_size_MHz": 23.9, "highest_NQR_line_MHz": 4.71}, "Al": {"Vzz_1e21_V_per_m2": -1.14, "asymmetry": 0.44, "Vzz_axis": "along c", "isotope": "27Al", "quadrupole_coupling_size_MHz": 4.06, "highest_NQR_line_MHz": 1.18}}}, "ground_state": {"method": "r²SCAN", "program": "dft", "energy_above_hull_meV_per_atom": 4, "magnetic_order": "antiferromagnetic"}, "notes_on_the_results": {"notes": ["By Löwdin's projections, Al's p orbital along the axis of Vzz holds 0.90 electrons, and the two across it 0.89 each on average. These counts move charge from anions to cations, so they compare only between sites with like neighbours, and to about 0.03 electron. In our tests an imbalance of under 0.2 electron followed the gradient poorly.", "At Y1, Y2, Y3 and Co, a coarser mesh of k-points may change the gradient by up to a quarter, or by 0.04 × 10²¹ V/m² where it is small.", "The gradients are those of the magnetic state, whose order, uneven filling of the orbitals or slight distortion can give a site a gradient or an asymmetry that the structure's symmetry forbids. Where it makes a site's atoms differ, the largest is given. Vzz runs from −1.14 to −1.11 at Al, from −4.53 to −3.94 at Y3 and from −2.35 to +2.19 at Co. An NQR line leaves out the hyperfine field of that order, which would split it.", "Where the asymmetry is near 1, Vzz's sign and axis say little."]}, "run_times": {"this_property": ["r²SCAN single point with electric field gradients, 2 runs (36 atoms, spin-polarised): 2.9 min (72 k-points) and 3.6 min (120 k-points) on 16 vCPUs (AMD EPYC).", "r²SCAN single point (36 atoms, 112 k-points, spin-polarised): 4.7 min on 16 vCPUs (AMD EPYC).", "Together these used 3.0 vCPU-hours."]}}